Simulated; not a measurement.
{"formula": "HgCd3Se4", "space_group": "P-43m", "property": "point defect", "of": {"defect": "Hg vacancy"}, "method": {"name": "HSE06 supercell at one k-point, with the atoms held where r²SCAN+rVV10 left them after a search in PBEsol, and corrected for its size", "program": "VASP 6.6.1, with our DFT code for the band gap and the permittivities, and pydefect 0.10.1 for the correction", "known_error": "This sort of defect wasn't checked systematically, but donors' levels deeper than 0.1 eV were 0.3 eV from measured ones on average, and anion vacancies' 0.5 eV; it binds localised holes less deeply than our study in r²SCAN, by up to 2 eV in the widest gaps."}, "notes": ["Charges from +4 to −2 were calculated, in a supercell of 48 atoms whose images lie 10.6 Å apart. There, at one mean-value k-point, away from Γ, VASP relaxed 27 defect structures with PBEsol, and then, with r²SCAN+rVV10, the best at each charge that the defect held. A relaxation stops, often at its first step in the second functional, once it is predicted to gain under 4 meV more in the first or 8 meV in the second, and that gain is counted. One that runs out of steps may have up to 50 meV left. The size correction (after Kumagai and Oba) uses a static permittivity of 13.1.", "At a charge of 0 or above, the vacancy's holes can bond the anions around it in many ways. So further starting structures brought those anions together, or moved one towards the empty site. The most promising new structures, if any, were also relaxed in r²SCAN+rVV10, and count where it finds them clearly lower. A still lower one isn't ruled out.", "The remaining notes are on the crystal's structure and ground state.", "Without spin–orbit coupling, a narrow gap in r²SCAN+rVV10 of a compound of Sb, Te, Hg or Tl can be too wide as well as too narrow.", "With spin–orbit coupling a gap in r²SCAN+rVV10 is usually too narrow, so it needn't be nearer the real one than the gap without."], "caution": "Some of these results are doubtful; see the notes after them.", "values": {"host_band_gap_eV": 1.07, "stable_charges": [2, 0, -2], "transition_levels": [{"charges": "+2/0", "above_valence_band_eV": 0.48, "below_conduction_band_eV": 0.58}, {"charges": "0/-2", "above_valence_band_eV": 0.55, "below_conduction_band_eV": 0.52}]}, "structure": {"cell": {"a": 6.112}, "sites": [["Hg", "1a", 0, 0, 0], ["Cd", "3c", 0, 0.5, 0.5], ["Se", "4e", 0.2516, 0.2516, 0.2516]], "relaxed_in": "r²SCAN+rVV10", "starting_structure": "a calculated one from the Alexandria database"}, "ground_state": {"method": "r²SCAN+rVV10", "program": "our DFT code", "energy_above_hull_meV_per_atom": 9, "magnetic_order": "none"}, "notes_on_the_results": {"notes": ["VASP then ran HSE06 on seven of the defect's structures and on the perfect cell, with the atoms held. Those are the states that were stable in r²SCAN or might become so, and the hybrid hasn't tested any other charge. The valence-band top is the perfect cell's highest level, moved by r²SCAN's step from its k-point to the true top, and the gap of 1.1 eV is HSE06's by our DFT code. These values leave out spin–orbit coupling, which narrows the ground state's gap by 0.11 eV.", "As the Fermi level rises through the gap, the defect's charge goes from +2 to 0, then −2. (+2/0) lies 0.48 eV above the valence-band top and 0.58 eV below the conduction-band bottom. It takes more than one electron at once (negative U), and there the charge +1 lies at most 0.48 eV higher (as 0 with a free hole). (0/−2) lies 0.55 eV above the valence-band top and 0.52 eV below the conduction-band bottom. It takes more than one electron at once (negative U), and there the charge −1 lies 0.12 eV higher.", "Counting from the valence-band top, the study from r²SCAN+rVV10's energies, in the same gap, has (+2/−1) at 0.25 eV; (−1/−2) at 0.57 eV. That study's energy at a charge of −1 isn't plain r²SCAN's, whose self-interaction tends to spread a carrier. The trapped hole's energy is taken from its orbital, as calculated in the same structure without that carrier.", "At a charge of −2, its 4 nearest Se (at first 2.66 Å away) move about 0.3 Å inwards. At a charge of 0, one Se atom nearby moves 1.0 Å towards the site, and then has 1 Se at 2.41 Å and 2 Cd at 2.71 Å, while one other Se atom moves 1.0 Å towards the site. At a charge of +2, one Se atom nearby moves 3.3 Å, into the empty site, and then has 3 Se at 2.59 Å.", "With self-interaction taken out, the study in r²SCAN traps a hole 0.57 eV from the valence-band top, at a charge of −1. Methods can differ by half an eV or more on such a carrier, even on one structure.", "At a charge of +2 it has in effect become Se on Hg's site beside a vacancy of Se. No barrier to that change was calculated, so a plain vacancy may persist, with other levels. Only the nearest neighbours are listed, so longer bonds may be left out."]}, "run_times": {"this_property": ["Our DFT code, r²SCAN single point, 2 runs (8 atoms): 7 s (54 k-points) and 10 s (256 k-points) on 4 vCPUs (AMD EPYC).", "Our DFT code, r²SCAN single point with band energies, 2 runs (8 atoms, 5×5×5 k-mesh): 6 s (bands at 2 k-points) and 14 s (bands at 36 k-points) on 4 vCPUs (AMD EPYC).", "Our DFT code, HSE06 single point (8 atoms, 5×5×5 k-mesh): 26 s on 16 vCPUs (AMD EPYC).", "Our DFT code, r²SCAN single point with band energies (8 atoms, 5×5×5 k-mesh, bands at 4 k-points): 6 s on 4 vCPUs (Intel Xeon 6975P-C).", "Our DFT code, r²SCAN DFPT Γ-point phonons, permittivity and Born charges with their ground state (8 atoms, 256 k-points, further k-points of its own for the field's response): 2.3 min on 4 vCPUs (AMD EPYC 9R45).", "pydefect, finite-size charge corrections, 41 runs: 2 to 5 s each on 4 vCPUs, summing to 1.8 min.", "Its runs, timed or not, include those on the perfect crystal, and the semilocal search for the defect's structures."]}}